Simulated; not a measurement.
{"formula": "Sr3Pd2Ag7", "space_group": "R-3m", "property": "orbital make-up of the electronic states", "method": {"name": "r²SCAN, with Löwdin's projections of the states", "program": "our DFT code", "known_error": "In our tests on 61 crystals, our DFT code and VASP agreed within 0.05 eV on a centre and 1 point on a share nine times in ten, but another choice of orbitals often changes a share by 10 to 60% of itself, and typically moves a centre by 0.1 eV, or by 0.3 for an early metal's d and 0.7 for a metal's p."}, "notes": ["Our DFT code projects the states on free atoms' orbitals, made orthogonal by Löwdin's method, and our own script averages over energy, so counts and shares are approximate.", "A shell's centre is the mean energy of the middle 80% of its filled states, over all its element's atoms, and its marks are the means around their 10% and 90% points. Its count includes its share of the bonds, so a formally empty shell has one too.", "Energies are from the Fermi level, and states are counted down to −12 eV. A shell may have gaps between its marks, so its centre is a mean and needn't be a level. Weight in a distant band can pull a mark far out, and the centre too.", "Densities of states are of both spins, and are converged to about 5%, except beside narrow peaks and in dips. Those at the Fermi level are averaged over about 0.1 eV, so beside a steep edge they take in its tail.", "The empty d shell of Sr is projected on for the shares, and not for the counts.", "The d shell of Sr is wide enough to take in part of the neighbours' states, so its weight at the Fermi level can be too high."], "caution": "Some of these results are doubtful; see the notes after them.", "structure": {"cell": {"a": 5.69, "c": 28.12}, "sites": [["Sr", "3a", 0, 0, 0], ["Sr", "6c", 0, 0, 0.1394], ["Pd", "6c", 0, 0, 0.3329], ["Ag", "3b", 0, 0, 0.5], ["Ag", "18h", 0.1663, 0.8337, 0.2529]], "relaxed_in": "r²SCAN", "starting_structure": "a calculated one from the Alexandria database"}, "values": {"filled_shells": {"Pd 4d": {"electrons_per_atom": 9.6, "centre_eV": -2.18, "lower_mark_eV": -4.0, "upper_mark_eV": -1.4}, "Ag 4d": {"electrons_per_atom": 9.9, "centre_eV": -5.0, "lower_mark_eV": -5.9, "upper_mark_eV": -3.9}}, "states_at_the_fermi_level_per_eV_per_atom": 0.44, "mean_states_per_eV_per_atom_in_ranges_from_the_fermi_level": {"−1.5 to 0 eV": 0.42, "−0.3 to 0 eV": 0.36, "0 to 0.3 eV": 0.5, "0 to 1.5 eV": 0.49}, "shares_at_the_fermi_level_percent": {"Sr 4d": 38, "Ag 4d": 9, "Pd 4d": 6, "the rest": 47}, "states_at_the_fermi_level_per_eV_per_atom_of_its_element": {"Sr 4d": 0.67, "Pd 4d": 0.16, "Ag 4d": 0.064}}, "ground_state": {"method": "r²SCAN", "program": "our DFT code", "energy_above_hull_meV_per_atom": 55, "magnetic_order": "none"}, "notes_on_the_results": {"notes": ["Within 1.5 eV of the Fermi level the density of states, per eV and atom and averaged over about 0.1 eV, is highest (1.17) at the lower end of that range. Within 1.5 eV of the Fermi level it is lowest (0.25) at +0.45 eV.", "The rest of the states lies in shells that aren't named, such as most elements' outer s, or in no orbital, as between the atoms. At the Fermi level it is so large that the named shells are a poor description. Most metals' empty p shells aren't projected on, so their neighbours' counts and shares take in part of that weight."]}, "run_times": {"this_property": ["Our DFT code, r²SCAN single point with density of states, 2 runs (12 atoms, 8×8×8 k-mesh, 14×14×14 k-mesh for the density of states): 78 s to 2.3 min each on 16 vCPUs (Intel Xeon).", "Of these, the runs added for the analysis of the shells (methods run: r²SCAN) used 36 vCPU-minutes.", "Of these, the runs added for the analysis of the Fermi level (methods run: r²SCAN) used 21 vCPU-minutes.", "A calculation may also rest on runs that weren't added for it."]}}